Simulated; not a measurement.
{"material": "Pm-3m YMg(110) on Fm-3m TaC(100)", "family": "joints between two conductors", "design": {"substrate": "TaC", "film": "YMg", "fit": 1}, "method": "One abrupt interface between two stoichiometric slabs in vacuum, at 0 K, with the film strained to the substrate. Indices are on the axes of each space group's standard setting. Each crystal was relaxed beforehand in r²SCAN+rVV10 in VASP. The learned potential PET-MAD ranked its faces and endings, and with D3 chose the arrangement, and but for magnetic metals and some other magnets set the film's thinning and inner displacements and each slab's far face, which DFT holds as they are. r²SCAN+rVV10 in our DFT code (PAW, 480 eV, dipole correction) relaxed up to 6 Å on each side of the interface, and the same atoms of each slab alone, for up to three pairs of endings. The values are those of the pair with the highest work of separation less the cost of its two cuts, which is the potential's less what the bare slabs gain in DFT.", "check_against_measurements": {"summary": "The works were compared with published values for 30 pairs. The 6 pairs of solid elements, whose values rest on estimated surface energies, were 0.27 J/m² off (root mean square), but the 24 of a metal on a carbide, nitride or boride, mostly measured as liquid drops and then raised by 28% (the median by which the solid metals' calculated surface energies exceed their liquids' measured surface tensions), were 1.3 J/m² too high on average, and their differences hardly beat predicting none (1.15 against 1.26 J/m²). The work functions of 41 faces, nearly all of elements, were 0.31 eV off, and 0.11 eV too low on average. Works between other compounds, and the distance, are unchecked. About a fifth of the library was added after this comparison: most of its magnets, ordered alloys and semimetals, every crystal of over 24 atoms, and those with Pr, Nd or a noble gas.", "properties": {"work of separation": {"bar": "missed, with an error in a change of 1.18 J/m², against a bar of 0.45 and 1.44 for predicting no change", "least_change_taken_as_resolved": "1.45 J/m²"}, "contact potential": {"bar": "missed, with an error in a change of 0.41 eV, against a bar of 0.30 and 0.82 for predicting no change", "least_change_taken_as_resolved": "0.45 eV"}}}, "warnings": ["Nothing tests how far the two crystals would react in time, or whether this interface could be grown. Other faces, endings or oxygen contents can give very different values."], "substrate": {"formula": "TaC", "space_group": "Fm-3m", "lattice_lengths_A": [4.455, 4.455, 4.455], "face": "(100)", "cells_in_the_ending": 1, "outer_planes_before_relaxing": "TaC, TaC at 2.2 Å", "on_the_relaxed_bare_face": "each element's outermost atom lies at a depth of 0.0 Å for C and 0.2 Å for Ta", "bare_work_function_eV": 3.68}, "film": {"formula": "YMg", "space_group": "Pm-3m", "lattice_lengths_A": [3.802, 3.802, 3.802], "face": "(110)", "cells_in_the_ending": 1, "outer_planes_before_relaxing": "YMg, YMg at 2.7 Å", "on_the_relaxed_bare_face": "each element's outermost atom lies at a depth of 0.0 Å for Mg and 0.2 Å for Y", "note": "The lattice lengths are the unstrained crystal's, and the bare levels the strained film's.", "bare_work_function_eV": 3.77}, "fit": "3 cells of YMg(110) on 6 of TaC(100), with [1-11] along [011], in 59.5 Å² and 102 atoms; the film is strained by +1.5% and −4.3% in the plane and +0.3% along its normal", "values": {"work_of_separation_J_per_m2": 2.76, "shortest_distance_across_A": 2.25, "contact_potential_eV": 0.08}, "standard_errors": {}, "definitions": {"work_of_separation_J_per_m2": "The energy to part the interface into two relaxed slabs, with the film still strained.", "shortest_distance_across_A": "The shortest distance between an atom of the substrate and one of the film.", "contact_potential_eV": "The film's work function less the substrate's, on the bare faces that join."}, "search": ["the learned potential PET-MAD, with D3's dispersion, relaxed 32 placings, and has a work of separation of 2.71 J/m² for this one", "TaC ends, before relaxing and in one cell of its face, in TaC, TaC at 2.2 Å", "YMg ends, before relaxing and in one cell of its face, in YMg, YMg at 2.7 Å"], "other_endings": [], "bonding": "shortest distance across 2.25 Å (Mg–C, the film's atom first); contacts within 1.17 times their covalent radii and 0.7 Å of both atoms' shortest: Mg–C 5.0 per nm² at 2.25–2.29 Å, Y–C 5.0 per nm² at 2.43–2.45 Å", "structure": {"cell_A": [[6.301, 0.0, 0.0], [0.0, 9.451, 0.0], [0.0, 0.0, 38.4]], "symbols": "Ta C Ta C Ta C Ta C Ta C Ta C Ta C Ta C Ta C Ta C Ta C Ta C Ta C Ta C Ta C Ta C Ta C Ta C Ta C Ta C Ta C Ta C Ta C Ta C Ta C Ta C Ta C Ta C Ta C Ta C Ta C Ta C Ta C Ta C Ta C Ta C Y Mg Y Mg Y Mg Y Mg Y Mg Y Mg Y Mg Y Mg Y Mg Y Mg Y Mg Y Mg Y Mg Y Mg Y Mg", "substrate_atoms": 72, "positions_from_the_learned_potential_A": [[1.58, 1.58, 7.24], [0.0, 3.15, 7.02], [0.0, 9.45, 9.38], [1.58, 1.58, 9.3], [1.58, 1.58, 11.55], [3.15, -0.0, 11.55], [0.0, 9.45, 13.76], [1.57, 1.58, 13.78], [1.58, 1.57, 16.03], [0.0, 9.45, 15.99], [0.02, 0.02, 18.09], [1.57, 1.57, 18.28], [1.58, 4.73, 7.24], [0.0, 6.3, 7.02], [0.0, 3.15, 9.38], [1.58, 4.73, 9.3], [1.58, 4.73, 11.55], [3.15, 3.15, 11.55], [6.3, 3.15, 13.76], [1.57, 4.73, 13.77], [1.57, 4.72, 16.0], [6.3, 3.15, 16.01], [6.26, 3.15, 18.13], [1.57, 4.73, 18.3], [1.58, 7.88, 7.24], [0.0, 0.0, 7.02], [0.0, 6.3, 9.38], [1.58, 7.88, 9.3], [1.58, 7.88, 11.55], [3.15, 6.3, 11.55], [6.3, 6.3, 13.76], [1.58, 7.88, 13.77], [1.58, 7.88, 16.0], [0.0, 6.29, 15.99], [0.02, 6.29, 18.1], [1.58, 7.87, 18.3], [4.73, 1.58, 7.24], [3.15, 3.15, 7.02], [3.15, 9.45, 9.38], [4.73, 1.58, 9.3], [4.73, 1.58, 11.55], [6.3, -0.0, 11.55], [3.15, 0.0, 13.76], [4.73, 1.57, 13.76], [4.72, 1.58, 15.99], [3.16, 9.44, 16.01], [3.2, 9.44, 18.13], [4.72, 1.57, 18.24], [4.73, 4.73, 7.24], [3.15, 6.3, 7.02], [3.15, 3.15, 9.38], [4.73, 4.73, 9.3], [4.73, 4.73, 11.55], [6.3, 3.15, 11.55], [3.15, 3.15, 13.76], [4.72, 4.73, 13.78], [4.72, 4.72, 16.03], [3.15, 3.15, 15.98], [3.13, 3.13, 18.09], [4.7, 4.72, 18.27], [4.73, 7.88, 7.24], [3.15, 0.0, 7.02], [3.15, 6.3, 9.38], [4.73, 7.88, 9.3], [4.73, 7.88, 11.55], [6.3, 6.3, 11.55], [3.15, 6.3, 13.76], [4.72, 7.88, 13.78], [4.74, 7.87, 16.03], [3.15, 6.3, 15.99], [3.14, 6.3, 18.1], [4.75, 7.88, 18.27], [3.68, 4.71, 31.23], [0.54, 4.71, 31.38], [5.78, 3.14, 28.71], [4.73, 6.29, 28.62], [3.67, 4.72, 25.99], [0.52, 4.72, 25.99], [5.87, 3.12, 23.31], [4.73, 6.3, 23.47], [4.18, 4.71, 20.67], [1.01, 4.78, 20.51], [5.78, 7.86, 31.23], [2.64, 7.86, 31.38], [1.58, 6.29, 28.71], [0.53, 9.44, 28.62], [5.77, 7.87, 25.99], [2.62, 7.87, 25.99], [1.57, 6.29, 23.31], [0.44, 9.36, 23.3], [5.27, 7.87, 20.67], [2.15, 7.82, 20.51], [1.58, 1.56, 31.23], [4.74, 1.56, 31.38], [3.68, 9.44, 28.71], [2.63, 3.14, 28.62], [1.57, 1.57, 25.99], [4.72, 1.57, 25.99], [3.58, 0.02, 23.31], [2.72, 3.24, 23.3], [1.58, 1.57, 20.69], [4.73, 1.57, 20.44]], "relaxed_positions_A": [[1.58, 1.58, 7.24], [0.0, 3.15, 7.02], [0.0, 9.45, 9.38], [1.58, 1.58, 9.3], [1.58, 1.58, 11.55], [3.15, 0.0, 11.55], [0.0, 9.45, 13.8], [1.58, 1.57, 13.76], [1.57, 1.58, 15.99], [-0.0, 9.45, 16.0], [0.01, 0.03, 18.11], [1.58, 1.57, 18.3], [1.58, 4.73, 7.24], [0.0, 6.3, 7.02], [0.0, 3.15, 9.38], [1.58, 4.73, 9.3], [1.58, 4.73, 11.55], [3.15, 3.15, 11.55], [6.31, 3.15, 13.8], [1.58, 4.73, 13.76], [1.58, 4.72, 15.99], [6.3, 3.15, 16.0], [6.28, 3.16, 18.12], [1.57, 4.73, 18.3], [1.58, 7.88, 7.24], [0.0, 0.0, 7.02], [0.0, 6.3, 9.38], [1.58, 7.88, 9.3], [1.58, 7.88, 11.55], [3.15, 6.3, 11.55], [6.3, 6.3, 13.8], [1.58, 7.88, 13.76], [1.57, 7.89, 15.99], [-0.01, 6.3, 16.0], [0.02, 6.29, 18.1], [1.58, 7.87, 18.31], [4.73, 1.58, 7.24], [3.15, 3.15, 7.02], [3.15, 9.45, 9.38], [4.73, 1.58, 9.3], [4.73, 1.58, 11.55], [6.3, 0.0, 11.55], [3.15, -0.0, 13.79], [4.73, 1.57, 13.76], [4.73, 1.57, 15.98], [3.16, 9.45, 16.0], [3.17, 9.44, 18.12], [4.73, 1.57, 18.23], [4.73, 4.73, 7.24], [3.15, 6.3, 7.02], [3.15, 3.15, 9.38], [4.73, 4.73, 9.3], [4.73, 4.73, 11.55], [6.3, 3.15, 11.55], [3.15, 3.15, 13.8], [4.72, 4.72, 13.76], [4.72, 4.73, 16.0], [3.15, 3.15, 16.0], [3.14, 3.12, 18.11], [4.7, 4.72, 18.3], [4.73, 7.88, 7.24], [3.15, 0.0, 7.02], [3.15, 6.3, 9.38], [4.73, 7.88, 9.3], [4.73, 7.88, 11.55], [6.3, 6.3, 11.55], [3.15, 6.3, 13.8], [4.73, 7.88, 13.76], [4.73, 7.87, 16.0], [3.16, 6.3, 16.0], [3.13, 6.31, 18.1], [4.75, 7.88, 18.3], [3.69, 4.72, 31.27], [0.54, 4.72, 31.42], [5.78, 3.14, 28.75], [4.73, 6.29, 28.66], [3.67, 4.72, 26.03], [0.52, 4.72, 26.03], [5.89, 3.1, 23.35], [4.72, 6.3, 23.5], [4.28, 4.7, 20.72], [1.09, 4.78, 20.54], [5.79, 7.87, 31.27], [2.64, 7.87, 31.42], [1.58, 6.29, 28.75], [0.53, 9.44, 28.66], [5.77, 7.87, 26.03], [2.62, 7.87, 26.03], [1.57, 6.3, 23.34], [0.42, 9.36, 23.33], [5.17, 7.9, 20.72], [2.06, 7.82, 20.54], [1.59, 1.57, 31.27], [4.74, 1.57, 31.42], [3.68, 9.44, 28.75], [2.63, 3.14, 28.66], [1.57, 1.57, 26.03], [4.72, 1.57, 26.03], [3.56, 0.04, 23.35], [2.73, 3.24, 23.33], [1.58, 1.58, 20.73], [4.73, 1.57, 20.48]], "largest_force_eV_per_A": 0.074}, "run_times": ["structure search with the learned potential PET-MAD and D3 (102 atoms): 193 s on 16 vCPUs (AMD EPYC).", "r²SCAN+rVV10 relaxation of a slab in our DFT code, 3 runs (30 to 102 atoms): 33 to 225 s each on 16 vCPUs (AMD EPYC, Intel Xeon).", "r²SCAN+rVV10 single point of a slab in our DFT code, 3 runs (30 to 102 atoms): 29 to 199 s each on 16 vCPUs (AMD EPYC, Intel Xeon)."]}